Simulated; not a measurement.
{"formula": "Zn3BeTe4", "space_group": "P-43m", "property": "point defect", "of": {"defect": "Te vacancy"}, "method": {"name": "r²SCAN+rVV10 supercell at one k-point, searched from several starting structures in PBEsol, corrected for its size, and set against HSE06's band edges", "program": "VASP 6.6.1, with our DFT code for the band edges and the permittivity, and pydefect 0.10.1 for the correction", "known_error": "Seven anion vacancies' levels were 0.6 eV from measured ones on average; formation energies were 0.5 eV off for Schottky and Frenkel pairs, nearly all in halides, and a like calculation of neutral oxygen vacancies was 0.8 eV off."}, "notes": ["Charges from +2 to −4 were calculated, in a supercell of 48 atoms whose images lie 10.3 Å apart. There, at one mean-value k-point, away from Γ, VASP relaxed 20 defect structures with PBEsol, and then, with r²SCAN+rVV10, the best at each charge that the defect held. A relaxation stops, often at its first step in the second functional, once it is predicted to gain under 4 meV more in the first or 8 meV in the second, and that gain is counted. One that runs out of steps may have up to 50 meV left. The size correction (after Kumagai and Oba) uses a static permittivity of 9.8.", "The remaining notes are on the crystal's structure and ground state.", "The gap in r²SCAN+rVV10 is typically 20 to 30% too narrow, by our tests.", "With spin–orbit coupling a gap in r²SCAN+rVV10 is usually too narrow, so it needn't be nearer the real one than the gap without."], "caution": "Some of these results are doubtful; see the notes after them.", "values": {"host_band_gap_eV": 2.78, "stable_charges": [2, 0, -2], "further_charges_may_be_stable": true, "transition_levels": [{"charges": "+2/0", "above_valence_band_eV": 0.8, "below_conduction_band_eV": 1.98}, {"charges": "0/-2", "above_valence_band_eV": 1.58, "below_conduction_band_eV": 1.2}], "formation_energy_with_fermi_level_at_valence_band_top_eV": {"+2": 1.04, "+1": 2.29, "0": 2.64, "-1": 4.38, "-2": 5.8}, "formation_energy_with_fermi_level_in_mid_gap_eV": 2.64, "growth_for_these_energies": {"favours_the_defect": "most", "chemical_potentials_from_elements_at_0_K_eV": {"Te": -0.92}, "in_equilibrium_with": ["the phases into which the crystal would decompose, in its place", "elemental Be", "solid BeTe from the Materials Project"]}, "opposite_growth": {"chemical_potentials_from_elements_at_0_K_eV": {"Te": 0.0}, "in_equilibrium_with": ["the phases into which the crystal would decompose, in its place", "elemental Te"], "adds_to_formation_energy_eV": 0.92}, "capture_of_a_carrier": {"charge_before": -2, "captures": "hole", "zero_phonon_line_eV": 1.42, "relaxation_energy_eV": 0.45, "mean_phonon_energy_meV": null, "huang_rhys_factor": null, "classical_barrier_to_nonradiative_capture_eV": null, "emission_peak_if_radiative_eV": 0.97, "emission_width_at_300_K_eV": 0.37}}, "structure": {"cell": {"a": 5.972}, "sites": [["Zn", "3c", 0, 0.5, 0.5], ["Be", "1a", 0, 0, 0], ["Te", "4e", 0.2393, 0.2393, 0.2393]], "relaxed_in": "r²SCAN+rVV10", "starting_structure": "a calculated one, made by putting other elements into a structure from the Materials Project or the Crystallography Open Database and relaxing it with the learned potential PET-OMat"}, "ground_state": {"method": "r²SCAN+rVV10", "program": "our DFT code", "energy_above_hull_meV_per_atom": 12, "magnetic_order": "none"}, "notes_on_the_results": {"notes": ["Aligned by the mean electrostatic potential, HSE06's valence-band top lies 0.26 eV below r²SCAN+rVV10's, and its conduction-band bottom 0.24 eV above r²SCAN+rVV10's, whose gap is 2.28 eV with the supercell's settings. These values leave out spin–orbit coupling, which narrows the ground state's gap by 0.28 eV. Unless it is said below, a deep level stays put while those edges move, so its depth changes by that edge's shift.", "The level (+2/0) takes more than one electron at once (negative U), and there the charge +1 lies 0.45 eV higher. The level (0/−2) takes more than one electron at once (negative U), and there the charge −1 lies 0.16 eV higher.", "At a charge of +2, its nearest Be (at first 2.48 Å away) moves about 0.65 Å outwards, and its 3 nearest Zn (at first 2.63 Å away) move about 0.55 Å outwards. At a charge of 0, its nearest Be (at first 2.48 Å away) moves about 0.6 Å outwards, and its 3 nearest Zn (at first 2.63 Å away) move by up to 0.4 Å outwards and 0.7 Å inwards. At a charge of −2, one Zn atom nearby moves 2.3 Å, into the empty site, and then has 1 Be at 2.26 Å and 2 Zn at 2.70 to 2.76 Å. At a charge of −3, with one unpaired electron and 59% of the atoms' spin on three Zn, one Zn atom nearby moves 2.8 Å, into the empty site, and then has 1 Be at 2.18 Å and 2 Zn at 2.43 Å.", "At a charge of −4 it or the atoms near it can rearrange, but the best such structure that was found misses being stable by 0.20 eV where it comes nearest: one Zn atom nearby moves 1.8 Å towards the site, and then has 1 Be at 2.39 Å, 2 Zn at 2.54 to 2.57 Å and 1 Te at 2.90 Å, while 2 other Zn atoms move 0.9 to 1.8 Å towards the site.", "These energies put the crystal 12 meV per atom above its competing phases of other formulas, which is within the functional's error, so it is taken as level with them, which narrows the chemical potentials' range or fixes them.", "At a charge of −2 the defect can capture a hole from the valence-band top, which frees 1.42 eV. The atoms then rearrange, by 16.7 amu^½ Å in mass-weighted distance, and give 0.45 eV to phonons, so the emission peaks at 0.97 eV. Of that relaxation, 0.04 eV is the correction for the cell's size, mostly for the ions' polarisation beyond it. The motion and its forces are only those within the cell. An atom moves by 1.5 Å or more, so that distance is too long if a like site lies nearer. By the forces that set off that motion, the phonons' mean energy is 22 meV, and so the Huang–Rhys factor is 20. That makes the band 0.23 eV wide at half its height in the cold, and 0.37 eV at 300 K. The two states' parabolas cross 0.53 eV up, which is the classical barrier to capture without light. Any error in HSE06's gap passes into these energies. This capture is at the level (−1/−2), 1.42 eV above the valence-band top and 1.36 eV below the conduction-band bottom. That isn't among the levels above, since the state at a charge of −1 misses being stable by 0.16 eV where it comes nearest. In that state, with one unpaired electron and 57% of the atoms' spin on three Zn, one Zn atom nearby moves 1.3 Å towards the site, and then has 2 Zn at 2.56 Å and 1 Te at 2.87 Å. One pair of parabolas doesn't describe so long a move, so the phonons' energy, the Huang–Rhys factor and the barrier can't be trusted. In our tests in GaN, this method's emission peaks were 0.15 to 0.9 eV too low.", "At a charge of −3 the defect has more electrons than its kind usually holds. The extra electrons may be trapped on the host's atoms beside it, and no run shows whether they would be lower if trapped far away.", "A charge more negative than −2 would be unusual for this defect, and isn't counted. With the Fermi level at the conduction-band bottom, Zn on Te's site and a distant vacancy of Zn together cost 1.3 eV less, so there this vacancy may turn into such a pair. Whether a charge more negative than −2 is stable isn't known, since that turns on an energy that this method can't give.", "These numbers aren't settled, and are only for information. With the Fermi level at the valence-band top, the formation energy came out at 8.43 eV at a charge of −3 and 11.41 eV at −4. Counted from the valence-band top, the runs put the level (−2/−3) at 2.63 eV.", "At a charge of −2 and −3 it has in effect become Zn on Te's site beside a vacancy of Zn. No barrier to that change was calculated, so a plain vacancy may persist, with other levels. Only the nearest neighbours are listed, so longer bonds may be left out. HSE06 often makes so wide a gap too narrow, by a few tenths of an eV or, in the widest, by over 2 eV, so levels may lie further from one edge or both than is given, and one just inside the true gap may be missed. The edges' error also passes into the formation energies of charged states, and of those with a shallow or localised carrier."]}, "run_times": {"this_property": ["Our DFT code, r²SCAN single point, 2 runs (8 atoms): 6 s (54 k-points) and 8 s (256 k-points) on 4 vCPUs (AMD EPYC).", "Our DFT code, r²SCAN single point with band energies, 2 runs (8 atoms, 54 k-points): 5 s (bands at 4 k-points) and 8 s (bands at 19 k-points) on 4 vCPUs (AMD EPYC).", "Our DFT code, HSE06 single point (8 atoms, 54 k-points): 18 s on 16 vCPUs (AMD EPYC).", "Our DFT code, r²SCAN single point with band energies (8 atoms, 5×5×5 k-mesh, bands at 4 k-points): 9 s on 4 vCPUs (AMD EPYC).", "Our DFT code, r²SCAN DFPT Γ-point phonons, permittivity and Born charges with their ground state (8 atoms, 5×5×5 k-mesh, further k-points of its own for the field's response): 93 s on 4 vCPUs (Intel Xeon Platinum 8124M).", "pydefect, finite-size charge corrections, 24 runs: 2 to 4 s each on 4 vCPUs (AMD EPYC), summing to 58 s.", "Its runs, timed or not, include those on the perfect crystal, and any on an element, but not those behind its hull of competing phases."]}}